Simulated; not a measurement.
{"formula": "Ba3TaAs3O", "space_group": "Pnma", "property": "spin–orbit splittings at the band edges", "method": {"name": "r²SCAN with spin–orbit coupling", "program": "dft", "known_error": "In our tests on 11 semiconductors with no atom heavier than tellurium, r²SCAN's split-off energies were typically 5% under the measured ones (in Carrier and Wei, arXiv:cond-mat/0403409), while its gaps are usually too narrow, and its spin splittings have had only one test against measurement (Sakano et al., arXiv:1205.3005)."}, "notes": ["The bands, and so the gap, were made self-consistent with spin–orbit coupling, with no atom moved.", "The crystal has an inversion, which with time reversal keeps every level twofold, so no band's spins are split.", "Coordinates of k are in the reciprocal axes of the conventional cell.", "The remaining notes are on the crystal's structure and ground state.", "The gap in r²SCAN+rVV10 is typically 20 to 30% too narrow, by our tests."], "values": {"r²SCAN_gap_without_the_coupling_eV": 1.36, "r²SCAN_gap_with_the_coupling_eV": 1.34, "valence_top_at": "Γ", "conduction_bottom_at": "near k = (0, 0.38, 0.12)", "valence_spin_splitting_meV": 0, "valence_spin_splitting_coefficient_α_eV_Å": 0, "conduction_spin_splitting_meV": 0, "conduction_spin_splitting_coefficient_α_eV_Å": 0}, "structure": {"cell": {"a": 6.747, "b": 11.113, "c": 13.498}, "sites": [["Ba", "4c", 0.2228, 0.25, 0.1267], ["Ba", "8d", 0.2433, 0.546, 0.3681], ["Ta", "4c", 0.162, 0.25, 0.545], ["As", "4c", 0.2238, 0.25, 0.3656], ["As", "8d", 0.2355, 0.5558, 0.1169], ["O", "4c", 0.3864, 0.25, 0.9464]], "relaxed_in": "r²SCAN+rVV10", "starting_structure": "a measured one from the Crystallography Open Database"}, "ground_state": {"method": "r²SCAN+rVV10", "program": "dft", "energy_above_hull_meV_per_atom": 0, "magnetic_order": "none"}, "notes_on_the_results": {"notes": ["Without the coupling, neither edge is a threefold level that lies clear of the other bands, so no split-off energy is given."]}, "run_times": {"this_property": ["r²SCAN single point (32 atoms, 8 k-points): 23 s on 4 vCPUs (AMD EPYC).", "r²SCAN single point (32 atoms, 54 k-points): 18 s on 16 vCPUs (AMD EPYC).", "r²SCAN single point with band energies, 3 runs (32 atoms, 8 k-points): from 25 s (bands at 28 k-points) to 30 s (bands at 22 k-points) on 16 vCPUs (AMD EPYC), summing to 82 s.", "r²SCAN+SOC single point with band energies (32 atoms, 8 k-points, with a search for the band edges over many further k-points): 65 s on 16 vCPUs (AMD EPYC).", "Together these used 46 vCPU-minutes."]}}